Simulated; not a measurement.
{"formula": "Mg3(PO4)2", "space_group": "P2_1/c", "property": "relaxed structure and ground state", "method": {"name": "r²SCAN0", "program": "dft", "in_general": "The crystal is relaxed with density functional theory in a plane-wave PAW code, using r²SCAN0, a hybrid of r²SCAN with a quarter of exact exchange, with spin. DFT starts from a learned potential's guess (PET-MAD or PET-OMat) where that lies near the starting structure, and from the starting structure too where the guess goes far. A few collinear magnetic orders are tried wherever a moment survives, and the relaxation keeps the starting symmetry unless such an order lowers it. All this is at 0 K, for perfectly ordered crystals, without zero-point energy, spin–orbit coupling, a Hubbard U or long-range dispersion forces. Here r²SCAN relaxes each crystal first and searches its magnetic orders. r²SCAN0 then relaxes it again on a coarser k-mesh, and its energy is corrected to the usual mesh by the change that r²SCAN shows between the two. In HSE06, where we tested it, that leaves an error of about 2 meV per atom in an insulator, and up to 20 in a metal. Where both functionals give a crystal no moments and a gap of over 0.15 eV, and r²SCAN shows that the coarser mesh displaces its structure, that is corrected in the same way."}, "values": {"volume_Å3_per_atom": 11.98, "density_g_per_cm3": 2.8, "formation_energy_eV_per_atom": -2.921, "band_gap_eV": 8.32, "least_direct_gap_eV": 8.35, "magnetic_order": "none"}, "structure": {"cell": {"a": 5.059, "b": 8.157, "c": 8.794, "beta": 120.87}, "sites": [["Mg", "2a", 0, 0, 0], ["Mg", "4e", 0.0123, 0.1435, 0.6076], ["P", "4e", 0.3362, 0.6953, 0.301], ["O", "4e", 0.1824, 0.6356, 0.7395], ["O", "4e", 0.1924, 0.5755, 0.1452], ["O", "4e", 0.259, 0.6452, 0.4411], ["O", "4e", 0.3182, 0.1991, 0.1233]], "relaxed_in": "r²SCAN0", "starting_structure": "a measured one from the Crystallography Open Database", "before_relaxation": {"space_group": "P2_1/c", "cell": {"a": 5.071, "b": 8.282, "c": 8.832, "beta": 120.93}, "sites": [["Mg", "2a", 0, 0, 0], ["Mg", "4e", 0.0175, 0.1432, 0.6095], ["P", "4e", 0.3359, 0.6946, 0.3004], ["O", "4e", 0.1878, 0.6371, 0.7408], ["O", "4e", 0.1914, 0.5759, 0.1455], ["O", "4e", 0.2599, 0.6446, 0.4411], ["O", "4e", 0.3226, 0.1995, 0.1262]]}}, "measured": ["Measured at 296 K: a = 5.071 Å, b = 8.282 Å, c = 8.832 Å and β = 120.93° (Hong et al., Acta Crystallographica C, 2010; COD 2017953). The relaxed volume is 2.1% smaller. In the measured cell, the relaxed fractional coordinates put every atom within 0.03 Å of its measured place."], "notes_on_the_results": {"notes": ["Relaxed Mg₃(PO₄)₂: space group P2_1/c, 26 atoms in the primitive cell, 11.98 Å³ per atom, 2.80 g/cm³", "Neighbours: Mg1 has 6 O (2 at 2.02, 2 at 2.13 and 2 at 2.15 Å) [MgO₆ octahedron, angles 81 to 99°]. Mg2 has 5 O at 1.95 to 2.11 Å. P has 4 O (1 at 1.52, 2 at 1.53 and 1 at 1.54 Å). O1, O2, O3 and O4 have 1 P at 1.52 to 1.54 Å and 2 Mg at 1.95 to 2.15 Å. The shortest Mg–Mg distance is 2.97 Å.", "Formation energy: −2.921 eV per atom, from hcp Mg (space group P6_3/mmc), black P (space group Cmce; measured enthalpies usually start from red P or else from white P, which lies higher) and O₂ molecules.", "Magnetism: no moments.", "r²SCAN had relaxed the crystal to 12.18 Å³ per atom.", "Band gap (r²SCAN0): 8.32 eV, indirect, from a point near k = (0, 0, 0.3) to Γ. At their nearest, the two edges' k-points lie 0.25 Å⁻¹ apart. The least direct gap is 8.35 eV, at Γ. On this structure r²SCAN's gap is 6.05 eV, and its least direct gap is 6.07 eV. Here k is in the reciprocal axes of the conventional cell."]}, "run_times": {"this_calculation": ["r²SCAN single point, 3 runs (26 atoms): from 6 s to 10 s (both of those: 144 k-points) on 16 vCPUs (AMD EPYC), summing to 24 s.", "r²SCAN single point (26 atoms, 12 k-points): 4 s on 4 vCPUs (AMD EPYC).", "r²SCAN relaxation (26 atoms, 36 k-points, 5 steps): 9 s on 16 vCPUs (AMD EPYC).", "r²SCAN0 relaxation (26 atoms, 12 k-points, 5 steps): 83 s on 16 vCPUs (AMD EPYC).", "r²SCAN single point with band energies, 2 runs (26 atoms, 36 k-points): 5 s (bands at 21 k-points) and 13 s (bands at 112 k-points) on 16 vCPUs.", "r²SCAN0 single point with band energies (26 atoms, 20 k-points, bands at 1 k-point): 76 s on 16 vCPUs (AMD EPYC).", "Together these used 56 vCPU-minutes."]}}